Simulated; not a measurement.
{"formula": "FeV4O12", "space_group": "P1", "property": "refractive index and optical absorption", "method": {"name": "r²SCAN+U by independent particles, moved to HSE06's gap, without excitons, local fields, phonons or spin–orbit coupling", "program": "dft", "known_error": "We have no test on magnets, and in our tests on 54 other crystals with direct gaps over 1.2 eV, it missed the refractive index measured below the gap by 3% on average."}, "notes": ["Those differ slightly, which adds to the error of any difference between the runs, and can by itself fail a check.", "In a magnet one shift for all transitions is crude, and those within an ion's own shell, which colour many such crystals, are missing.", "The onsets share the error of HSE06's gap. In our tests on 44 magnetic insulators of 3d metals, HSE06 missed the measured gap, mostly an edge of absorption, by 0.7 eV on average, and was usually too wide.", "The remaining notes are on the crystal's structure and ground state.", "In our tests on oxides, the gap in r²SCAN with a U missed measured ones by 0.5 eV on average, and was about as often too wide as too narrow.", "r²SCAN+U can choose the wrong magnetic order, or give one to a crystal that really has none."], "values": {"refractive_index_at_long_wavelengths": 2.13, "electronic_permittivity": 4.56, "refractive_index_at_589_nm": 2.25, "refractive_index_at_589_nm_by_polarisation": {"at 13° from a": 2.15, "at 40° from b": 2.21, "at 43° from c": 2.38}, "birefringence_at_long_wavelengths": 0.174, "birefringence_at_589_nm": 0.226, "abbe_number": null, "onset_of_direct_absorption_at_1_per_μm_eV": 2.73, "onset_above_band_gap_eV": 0.12, "onset_of_direct_absorption_at_10_per_μm_eV": 4.24, "direct_absorption_at_589_nm_per_μm": 0, "efficiency_of_an_ideal_solar_cell_0.5_μm_thick_by_direct_absorption_percent": 7.9}, "structure": {"cell": {"a": 5.928, "b": 6.531, "c": 6.567, "alpha": 78.13, "beta": 75.69, "gamma": 76.19}, "sites": [["Fe", "1a", 0, 0, 0], ["V", "1a", 0.4689, 0.278, 0.2819], ["V", "1a", 0.4725, 0.7743, 0.6826], ["V", "1a", 0.9431, 0.1609, 0.4639], ["V", "1a", 0.9972, 0.5618, 0.8436], ["O", "1a", 0.0213, 0.9811, 0.2994], ["O", "1a", 0.0219, 0.3044, 0.9502], ["O", "1a", 0.1603, 0.3153, 0.4134], ["O", "1a", 0.2718, 0.611, 0.6795], ["O", "1a", 0.3379, 0.9077, 0.8847], ["O", "1a", 0.4645, 0.4705, 0.0857], ["O", "1a", 0.4885, 0.9532, 0.4644], ["O", "1a", 0.6235, 0.0946, 0.1022], ["O", "1a", 0.6661, 0.3226, 0.4232], ["O", "1a", 0.7658, 0.6328, 0.7009], ["O", "1a", 0.9162, 0.039, 0.7151], ["O", "1a", 0.9403, 0.7056, 0.0384]], "relaxed_in": "r²SCAN+U (U = 2.5 eV on Fe and 1 eV on V)", "starting_structure": "a calculated one from the Materials Project"}, "ground_state": {"method": "r²SCAN+U", "program": "dft", "energy_above_hull_meV_per_atom": 106, "magnetic_order": "ferromagnetic"}, "notes_on_the_results": {"notes": ["Every transition is moved up by 1.24 eV, which makes the least direct gap 2.68 eV, as in HSE06. The band gap in HSE06 is 2.62 eV, and without a phonon or the flip of a spin nothing is absorbed between the two.", "The transition across r²SCAN+U's least direct gap, at Γ, is forbidden or nearly so: its Kane energy 2|p|²/m is under 0.01 eV. The first transition at that point whose mean Kane energy is 1 eV or more lies 2.55 eV higher.", "Some polarisation reaches 1 per μm at 2.71 eV, and at 2.82 eV all of them do, a spread of 0.11 eV. The first polarisation lies at 29° from c and the last at 4° from a, 84° apart.", "Up to 10 eV, the mean ε₂, smoothed by 0.1 eV, has peaks of 0.81 at 2.9 eV, 6.5 at 5.3 eV and 4.8 at 7.6 eV.", "The mean index rises by 0.1238 from 656 to 486 nm, for an Abbe number of 10.1, which doesn't count, since the crystal absorbs at or near those wavelengths.", "The mean indices, the absorption, its onsets and the efficiency are from n and k averaged over the three principal polarisations, whose permittivities are the eigenvalues of the complex tensor. The electronic permittivity is the mean of those eigenvalues in the static limit, and so needn't be the mean index squared.", "Sunlight (AM1.5G) offers 4.9 mA/cm² above the band gap of 2.62 eV, of which a film 500 nm thick on a mirror, with no reflection at its front, absorbs 3.7 by direct transitions. With only the radiative loss of a perfect absorber with that gap, a film's efficiency would be 7.9%.", "The remaining notes are on the crystal's structure and ground state.", "The crystal's relaxation began in space group C2 with 17 atoms in the primitive cell, and didn't keep that symmetry."]}, "run_times": {"this_property": ["HSE06 single point with band energies (17 atoms, 36 k-points, bands at 7 k-points, spin-polarised): 2.0 min on 16 vCPUs (Intel Xeon).", "PBEsol+U single point (17 atoms, 12 k-points, spin-polarised): 14 s on 4 vCPUs (Intel Xeon).", "PBEsol+U single point (17 atoms, 12 k-points, spin-polarised): 4 s on 16 vCPUs (Intel Xeon).", "HSE06 single point with band energies, 2 runs (17 atoms, 36 k-points, bands at 7 k-points, spin-polarised): 6.1 to 6.4 min each on 16 vCPUs (Intel Xeon).", "PBEsol+U search for the lowest filling of the orbitals (17 atoms, 12 k-points, spin-polarised, light settings): 19 s on 4 vCPUs (Intel Xeon).", "r²SCAN+U single point with independent-particle optics, 2 runs (17 atoms, 175 k-points, spin-polarised): 8.4 min (1 k-point for the optics, 48 empty bands) and 45 min (76 empty bands, k·p interpolation between the k-points) on 4 vCPUs (Intel Xeon).", "Together these used 7.5 vCPU-hours."]}}